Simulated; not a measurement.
{"formula": "SrC2", "space_group": "I4/mmm", "property": "Seebeck coefficient against doping and temperature", "of": {"carriers": "electrons"}, "method": {"name": "Boltzmann equation at a constant relaxation time, on r²SCAN's bands with spin–orbit coupling", "program": "The DFT code and BoltzTraP2 26.3.1", "known_error": "In our only tests with gaps over 1 eV in r²SCAN, on three oxides and TiCoSb, whose gaps reach 2.2 eV, it fell short of all 14 measured coefficients, typically by a third."}, "notes": ["BoltzTraP2 interpolated the bands from 280 k-points that symmetry leaves distinct, and misses further points near the edges by about 1 meV.", "Each mass is that of one parabolic band with as many electrons and the same conductivity or Seebeck coefficient.", "The values without an axis are for grains of all orientations side by side.", "While one sign of carrier conducts, the coefficient depends on how the relaxation time changes with energy, and not on its length. The second set of values has scattering in proportion to the density of states, which in doped crystals missed measurements by more, nearly always falling short, and sometimes had the wrong sign.", "The highest power factor is sought among the dopings of 10¹⁷ to 10²¹ per cm³ that give the coefficient the carriers' own sign, and leave the Fermi level within 0.5 eV of the gap.", "Doping only moves the Fermi level in the static crystal's bands, which is crude at 10²¹ per cm³. Phonon drag and polarons are left out, and whether the crystal can be so doped or so heated isn't calculated.", "The remaining notes are on the crystal's structure and ground state.", "The gap in r²SCAN is typically 20 to 30% too narrow, by our tests."], "structure": {"cell": {"a": 4.101, "c": 6.806}, "sites": [["Sr", "2a", 0, 0, 0], ["C", "4e", 0, 0, 0.408]], "relaxed_in": "r²SCAN", "starting_structure": "a calculated one from the Materials Project"}, "values": {"net_doping_per_cm3": [1e+18, 1e+19, 1e+20, 1e+21], "seebeck_coefficient_microvolt_per_K": {"300 K": [-478, -282, -112, -27], "600 K": [-567, -370, -183, -54], "900 K": [-620, -423, -230, -78]}, "seebeck_coefficient_with_scattering_by_density_of_states_microvolt_per_K": {"300 K": [-429, -237, -81, -16], "600 K": [-521, -324, -144, -33], "900 K": [-574, -376, -188, -50]}, "seebeck_coefficient_by_axis_microvolt_per_K": {"a": {"300 K": [-478, -283, -112, -27], "600 K": [-568, -371, -183, -54], "900 K": [-621, -423, -231, -79]}, "c": {"300 K": [-478, -282, -112, -27], "600 K": [-567, -370, -182, -53], "900 K": [-620, -422, -230, -78]}}, "conductivity_over_relaxation_time_1e18_per_ohm_m_s": {"300 K": [0.058, 0.58, 5.8, 55], "600 K": [0.058, 0.58, 5.7, 54], "900 K": [0.057, 0.57, 5.7, 54]}, "conductivity_over_relaxation_time_by_axis_1e18_per_ohm_m_s": {"a": {"300 K": [0.049, 0.48, 4.8, 46], "600 K": [0.048, 0.48, 4.8, 46], "900 K": [0.047, 0.47, 4.7, 45]}, "c": {"300 K": [0.078, 0.78, 7.7, 72], "600 K": [0.077, 0.77, 7.6, 72], "900 K": [0.076, 0.76, 7.5, 71]}}, "fermi_level_above_the_conduction_band_bottom_eV": {"300 K": [-0.08, -0.01, 0.08, 0.4], "600 K": [-0.21, -0.09, 0.06, 0.39], "900 K": [-0.36, -0.18, 0.02, 0.38]}, "conductivity_mass_in_electron_masses": {"300 K": [0.48, 0.48, 0.49, 0.52], "600 K": [0.49, 0.49, 0.49, 0.52], "900 K": [0.5, 0.5, 0.5, 0.52]}, "seebeck_mass_in_electron_masses": {"300 K": [0.88, 0.88, 0.89, 0.9], "600 K": [0.89, 0.89, 0.89, 0.9], "900 K": [0.89, 0.89, 0.89, 0.9]}, "highest_power_factor_over_relaxation_time_1e10_W_per_m_K2_s": {"300 K": 7.3, "600 K": 20, "900 K": 37}, "doping_at_that_power_factor_per_cm3": {"300 K": 7e+19, "600 K": 2e+20, "900 K": 4e+20}, "seebeck_coefficient_at_that_power_factor_microvolt_per_K": {"300 K": -133, "600 K": -132, "900 K": -132}, "gap_of_these_bands_eV": 2.0}, "ground_state": {"method": "r²SCAN", "program": "dft", "energy_above_hull_meV_per_atom": 11, "magnetic_order": "none"}, "notes_on_the_results": {"notes": ["The bands have a gap of 2.00 eV, against a gap of 2.01 eV without spin–orbit coupling.", "Within 0.3 eV of their bottom, the conduction bands have minima at the zone-boundary point k = (0.5, 0.5, 0) (2 valleys). Here k is in the reciprocal axes of the conventional cell. Valleys with a barrier of under 15 meV between them count as one."]}, "run_times": {"this_property": ["r²SCAN+SOC single point with band energies, 3 runs (3 atoms, 144 k-points): from 6 s (bands at 75 k-points) to 11 s (bands at 190 k-points) on 4 vCPUs (AMD EPYC), summing to 23 s.", "BoltzTraP2, band interpolation and Boltzmann transport (3 atoms, 4 bands, 280 irreducible k-points): 7 s on 4 vCPUs (Intel Xeon).", "BoltzTraP2, band interpolation and search for valleys (3 atoms, 4 bands, 280 irreducible k-points): 4 s on 4 vCPUs (Intel Xeon).", "Together these used 2.3 vCPU-minutes."]}}